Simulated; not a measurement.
{"formula": "Zr(HPO3)2", "space_group": "P-3", "property": "band gap under pressure", "method": {"name": "r²SCAN+rVV10, from cells of slightly less and more volume with the shape and atoms relaxed, at 0 K", "program": "dft", "known_error": "In our tests of r²SCAN on nine mostly stiff crystals without moments, the gap's dE/d ln V was on average 1.0 eV from the measured one and its dE/dP 7 meV per GPa, though a soft crystal's error per GPa can be many times that."}, "notes": ["Its molecules, chains or layers are only weakly bound to one another, so the modulus, and any slope per GPa, is rough.", "The remaining notes are on the crystal's structure and ground state.", "The gap in r²SCAN+rVV10 is typically 20 to 30% too narrow, by our tests."], "caution": "Some of these results are doubtful; see the notes after them.", "values": {"gap_slope_with_pressure_meV_per_GPa": -11.0, "gap_slope_with_log_volume_eV": 0.25, "least_direct_gap_slope_with_log_volume_eV": 0.25, "hydrostatic_bulk_modulus_GPa": 22.4}, "structure": {"cell": {"a": 5.433, "c": 5.295}, "sites": [["Zr", "1a", 0, 0, 0], ["H", "2d", "1/3", "2/3", 0.4294], ["P", "2d", "1/3", "2/3", 0.6927], ["O", "6g", 0.1452, 0.3597, 0.7771]], "relaxed_in": "r²SCAN+rVV10", "starting_structure": "a calculated one from the Materials Project"}, "ground_state": {"method": "r²SCAN+rVV10", "program": "dft", "energy_above_hull_meV_per_atom": 0, "band_gap_eV": 5.02, "magnetic_order": "none"}, "notes_on_the_results": {"notes": ["With 2% less and more volume (steps of 0.02 in ln V), and the shape and atoms relaxed, the pressure changes by +0.50 and −0.40 GPa, which is a bulk modulus of 22.4 GPa. Each 1% of volume changes a by 0.03% and c by 0.95%.", "The r²SCAN+rVV10 gap changes by −7 meV when squeezed and by +3 meV when stretched, so dE/d ln V is 0.25 eV and dE/dP is −11.0 meV per GPa. The two sides differ, so that slope is rough.", "The gap stays direct, so the least direct gap has nearly the same slope.", "A slope of under 1 eV in the volume is within the method's error, so even its sign is unsure."]}, "run_times": {"this_property": ["r²SCAN+rVV10 relaxation in a fixed cell, 7 runs (11 atoms, 324 k-points): from 7 s (1 step) to 13 s (7 steps) on 16 vCPUs (AMD EPYC), summing to 62 s.", "r²SCAN+rVV10 single point with band energies, 3 runs (11 atoms, 81 k-points, bands at 48 k-points): 7 to 8 s each on 4 vCPUs (AMD EPYC), summing to 23 s.", "Together these used 18 vCPU-minutes."]}}